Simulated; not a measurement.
{"formula": "Hg3AsS4Br", "space_group": "P6_3mc", "property": "formation and cohesive energy", "units": {"formation energy": "eV per atom", "cohesive energy": "eV per atom"}, "notes": ["The measured volume is a single paper's, mostly at room temperature, and other papers' can differ from it by 1 or 2%.", "These energies are for 0 K, without zero-point motion, and without spin–orbit coupling unless their method names it.", "The starting structure is a measured one from the Crystallography Open Database, with 18 atoms in the primitive cell.", "A method without structure_from relaxed the crystal itself. Its time sums all of its runs on this crystal, with any search of magnetic orders. A method with structure_from starts from that ground state, whose runs its time leaves out, and so does one with relaxed_again_from, which then relaxes the crystal by its own method. Runs on elements and free atoms, which many crystals share, are mostly left out too. Machines differ, so like runs' times can differ severalfold. K-points are counted before symmetry."], "caution": "Some of these results are doubtful; see the notes after them.", "calculated": {"the local density approximation": [{"method": "LDA", "program": "our DFT code", "notes": ["Its PAW files were made for PBE, and in tests two programs' LDA formation energies typically differed by 0.01 eV per atom, and by 0.02 in oxides."], "values": {"formation energy": -0.238}, "volume_above_measured_percent": -5.9, "vCPU_hours": 0.24, "longest_run": "Our DFT code, LDA single point with band energies (18 atoms, 3×3×3 k-mesh, bands at 28 k-points): 50 s on 4 vCPUs (AMD EPYC)"}], "GGAs": [{"method": "BLYP", "program": "our DFT code", "caution": "Some of these results are doubtful; see the notes after them.", "values": {"formation energy": -0.103}, "volume_above_measured_percent": 127.4, "vCPU_hours": 0.7, "longest_run": "Our DFT code, BLYP relaxation, unconverged (18 atoms, 3×3×3 k-mesh, 30 steps): 5.2 min on 4 vCPUs (Intel Xeon)"}, {"method": "PBE", "program": "VASP 6.6.1", "values": {"formation energy": -0.213}, "volume_above_measured_percent": 13.6, "notes_on_the_results": {"notes": ["Its formation energy is from simple cubic Hg (space group Pm-3m, not its usual form), grey As (space group R-3m), orthorhombic S₈ (space group Fddd) and solid Br₂ (space group Cmce)."]}}, {"method": "PBE", "program": "our DFT code", "values": {"formation energy": -0.215}, "volume_above_measured_percent": 13.8, "vCPU_hours": 0.27, "longest_run": "Our DFT code, PBE relaxation (18 atoms, 3×3×3 k-mesh, 8 steps): 48 s on 4 vCPUs (Intel Xeon)"}, {"method": "PBEsol", "program": "our DFT code", "values": {"formation energy": -0.237}, "volume_above_measured_percent": -0.5, "vCPU_hours": 0.32, "longest_run": "Our DFT code, PBEsol single point with band energies (18 atoms, 3×3×3 k-mesh, bands at 35 k-points): 51 s on 4 vCPUs (Intel Xeon)"}, {"method": "PBEsol", "program": "VASP 6.6.1", "values": {"formation energy": -0.233}, "volume_above_measured_percent": -0.4}, {"method": "revPBE", "program": "our DFT code", "caution": "Some of these results are doubtful; see the notes after them.", "values": {"formation energy": -0.139}, "volume_above_measured_percent": 60.8, "vCPU_hours": 0.3, "longest_run": "Our DFT code, revPBE relaxation (18 atoms, 3×3×3 k-mesh, 14 steps): 89 s on 4 vCPUs (Intel Xeon)"}, {"method": "RPBE", "program": "our DFT code", "caution": "Some of these results are doubtful; see the notes after them.", "values": {"formation energy": -0.117}, "volume_above_measured_percent": 50.1, "vCPU_hours": 0.26, "longest_run": "Our DFT code, RPBE relaxation (18 atoms, 3×3×3 k-mesh, 12 steps): 70 s on 4 vCPUs (Intel Xeon)"}], "GGAs with dispersion forces": [{"method": "BEEF-vdW", "program": "VASP 6.6.1", "values": {"formation energy": -0.135}, "volume_above_measured_percent": 14.7, "notes_on_the_results": {"notes": ["Its formation energy is from fcc Hg (space group Fm-3m, not its usual form; BEEF-vdW hardly binds mercury, so this is a much expanded insulator, and not the metal), grey As (space group R-3m), orthorhombic S₈ (space group Fddd) and solid Br₂ (space group Cmce)."]}}, {"method": "optB86b-vdW", "program": "VASP 6.6.1", "values": {"formation energy": -0.22}, "volume_above_measured_percent": 1.2}, {"method": "optB88-vdW", "program": "VASP 6.6.1", "values": {"formation energy": -0.215}, "volume_above_measured_percent": 3.8}, {"method": "PBE+D3", "program": "our DFT code", "values": {"formation energy": -0.225}, "volume_above_measured_percent": 0.0, "vCPU_hours": 0.23, "longest_run": "Our DFT code, PBE+D3 single point with band energies (18 atoms, 3×3×3 k-mesh, bands at 23 k-points): 47 s on 4 vCPUs (AMD EPYC)"}, {"method": "rev-vdW-DF2", "program": "VASP 6.6.1", "values": {"formation energy": -0.22}, "volume_above_measured_percent": 1.9}, {"method": "revPBE+D3", "program": "our DFT code", "values": {"formation energy": -0.219}, "volume_above_measured_percent": -3.0, "vCPU_hours": 0.24, "longest_run": "Our DFT code, revPBE+D3 relaxation (18 atoms, 3×3×3 k-mesh, 7 steps): 40 s on 4 vCPUs (Intel Xeon)"}, {"method": "rVV10", "program": "VASP 6.6.1", "values": {"formation energy": -0.2}, "volume_above_measured_percent": 4.7}, {"method": "vdW-DF-cx", "program": "VASP 6.6.1", "values": {"formation energy": -0.221}, "volume_above_measured_percent": -1.0}, {"method": "vdW-DF2", "program": "VASP 6.6.1", "values": {"formation energy": -0.121}, "volume_above_measured_percent": 16.6}, {"method": "vdW-DF3-opt2", "program": "VASP 6.6.1", "values": {"formation energy": -0.222}, "volume_above_measured_percent": 0.7}], "meta-GGAs": [{"method": "LAK", "program": "VASP 6.6.1", "values": {"formation energy": -0.176}, "volume_above_measured_percent": 10.0}, {"method": "MS2", "program": "VASP 6.6.1", "values": {"formation energy": -0.22}, "volume_above_measured_percent": 4.5}, {"method": "OFR2", "program": "VASP 6.6.1", "notes": ["In our tests this functional took one or more elements, which it isn't run on, to energies that seem too low by over 0.1 eV per atom. A compound could do the same."], "values": {"formation energy": -0.257}, "volume_above_measured_percent": 0.9}, {"method": "revTPSS", "program": "VASP 6.6.1", "notes": ["In our tests this functional took one or more elements, which it isn't run on, to energies that seem too low by over 0.1 eV per atom. A compound could do the same."], "values": {"formation energy": -0.204}, "volume_above_measured_percent": 4.1}, {"method": "r²SCAN", "program": "our DFT code", "values": {"formation energy": -0.285, "cohesive energy": 2.22}, "volume_above_measured_percent": 4.9, "vCPU_hours": 0.28, "longest_run": "Our DFT code, r²SCAN relaxation (18 atoms, 3×3×3 k-mesh, 7 steps): 44 s on 4 vCPUs (AMD EPYC)"}, {"method": "r²SCAN", "program": "VASP 6.6.1", "values": {"formation energy": -0.287, "cohesive energy": 2.2}, "volume_above_measured_percent": 4.7}, {"method": "r²SCAN", "program": "ABINIT 10.8.3", "values": {"formation energy": -0.281}, "volume_above_measured_percent": 5.1}, {"method": "r²SCAN+D3", "program": "our DFT code", "values": {"formation energy": -0.288}, "volume_above_measured_percent": 0.8, "vCPU_hours": 0.32, "longest_run": "Our DFT code, r²SCAN+D3 single point with band energies (18 atoms, 3×3×3 k-mesh, bands at 23 k-points): 54 s on 4 vCPUs (AMD EPYC)"}, {"method": "r²SCAN+D4", "program": "our DFT code", "values": {"formation energy": -0.289}, "volume_above_measured_percent": 1.7, "vCPU_hours": 0.33, "longest_run": "Our DFT code, r²SCAN+D4 relaxation (18 atoms, 3×3×3 k-mesh, 7 steps): 55 s on 4 vCPUs (AMD EPYC)"}, {"method": "r²SCAN+rVV10", "program": "our DFT code", "values": {"formation energy": -0.285, "cohesive energy": 2.4}, "volume_above_measured_percent": 0.4, "vCPU_hours": 0.32, "longest_run": "Our DFT code, r²SCAN+rVV10 single point (18 atoms, 3×3×3 k-mesh, spin-polarised): 32 s on 4 vCPUs (AMD EPYC)"}, {"method": "r²SCAN-L", "program": "VASP 6.6.1", "notes": ["In our tests this functional took one or more elements, which it isn't run on, to energies that seem too low by over 0.1 eV per atom. A compound could do the same."], "values": {"formation energy": -0.257}, "volume_above_measured_percent": 5.5}, {"method": "SCAN", "program": "VASP 6.6.1", "values": {"formation energy": -0.256}, "volume_above_measured_percent": 3.2}, {"method": "r²SCAN+rVV10, corrected for spin–orbit coupling", "program": "our DFT code", "structure_from": "r²SCAN+rVV10", "spin_orbit_shift_from": {"formation energy": "r²SCAN+rVV10+SOC in our DFT code"}, "values": {"formation energy": -0.291}, "vCPU_hours": 0.14, "longest_run": "Our DFT code, r²SCAN+rVV10+SOC single point with band energies (18 atoms, 3×3×3 k-mesh, bands at 11 k-points): 31 s on 16 vCPUs (Intel Xeon)"}, {"method": "r²SCAN, corrected for spin–orbit coupling", "program": "our DFT code", "structure_from": "r²SCAN", "spin_orbit_shift_from": {"formation energy": "r²SCAN+SOC in our DFT code"}, "values": {"formation energy": -0.293}, "vCPU_hours": 0.14, "longest_run": "Our DFT code, r²SCAN+SOC single point with band energies (18 atoms, 18 k-points, bands at 11 k-points): 31 s on 16 vCPUs (AMD EPYC)"}], "hybrid functionals": [{"method": "B3LYP", "program": "our DFT code", "caution": "Some of these results are doubtful; see the notes after them.", "values": {"formation energy": -0.196}, "volume_above_measured_percent": 25.0, "vCPU_hours": 1.4, "longest_run": "Our DFT code, B3LYP relaxation (18 atoms, 18 k-points, 8 steps): 2.2 min on 16 vCPUs (AMD EPYC)"}, {"method": "HSE06", "program": "our DFT code", "values": {"formation energy": -0.293}, "volume_above_measured_percent": 10.0, "vCPU_hours": 0.83, "longest_run": "Our DFT code, HSE06 relaxation (18 atoms, 18 k-points, 7 steps): 67 s on 16 vCPUs (AMD EPYC)"}, {"method": "HSE06", "program": "VASP 6.6.1", "values": {"formation energy": -0.294}, "volume_above_measured_percent": 8.7}, {"method": "HSE06+D3", "program": "our DFT code", "values": {"formation energy": -0.289}, "volume_above_measured_percent": -3.1, "vCPU_hours": 0.99, "longest_run": "Our DFT code, HSE06+D3 relaxation (18 atoms, 18 k-points, 6 steps): 88 s on 16 vCPUs (AMD EPYC)"}, {"method": "HSEsol", "program": "our DFT code", "values": {"formation energy": -0.306}, "volume_above_measured_percent": 0.4, "vCPU_hours": 2.5, "longest_run": "Our DFT code, HSEsol relaxation (18 atoms, 18 k-points, 6 steps): 6.9 min on 16 vCPUs (Intel Xeon)"}, {"method": "PBE0", "program": "our DFT code", "values": {"formation energy": -0.298}, "volume_above_measured_percent": 9.2, "vCPU_hours": 1.2, "longest_run": "Our DFT code, PBE0 relaxation (18 atoms, 18 k-points, 7 steps): 2.1 min on 16 vCPUs (Intel Xeon)"}, {"method": "r²SCAN0", "program": "our DFT code", "values": {"formation energy": -0.339}, "volume_above_measured_percent": 4.1, "vCPU_hours": 1.0, "longest_run": "Our DFT code, r²SCAN0 relaxation (18 atoms, 18 k-points, 5 steps): 1.8 min on 16 vCPUs (AMD EPYC)"}, {"method": "r²SCANh", "program": "our DFT code", "values": {"formation energy": -0.305}, "volume_above_measured_percent": 4.6, "vCPU_hours": 1.2, "longest_run": "Our DFT code, r²SCANh single point with band energies (18 atoms, 3×3×3 k-mesh, bands at 2 k-points): 1.8 min on 16 vCPUs (Intel Xeon)"}, {"method": "HSE06, corrected for spin–orbit coupling", "program": "our DFT code", "structure_from": "HSE06", "spin_orbit_shift_from": {"formation energy": "r²SCAN+SOC in our DFT code"}, "values": {"formation energy": -0.301}, "vCPU_hours": 1.5, "longest_run": "Our DFT code, HSE06+SOC single point with band energies (18 atoms, 18 k-points, bands at 1 k-point): 5.1 min on 16 vCPUs (AMD EPYC)"}]}, "without_a_value": [{"methods": ["AM05 in VASP"], "why": "It ran, and gave no value of this that we count. Its report says: Elemental S couldn't be calculated in AM05, so there is no formation energy."}], "notes_on_the_results": {"notes_on_several_methods": [{"methods": ["BLYP", "revPBE", "RPBE", "B3LYP"], "note": "Its relaxation moved far from the starting structure, so its bonding may differ from the real crystal's."}, {"methods": ["RPBE", "vdW-DF2", "LAK", "r²SCAN-L"], "note": "Its formation energy is from fcc Hg (space group Fm-3m, not its usual form), grey As (space group R-3m), orthorhombic S₈ (space group Fddd) and solid Br₂ (space group Cmce)."}, {"methods": ["r²SCAN", "r²SCAN, corrected for spin–orbit coupling"], "note": "Its formation energy is from solid Hg (space group R-3m), black As (space group Cmce, not its usual form), orthorhombic S₈ (space group Fddd) and solid Br₂ (space group Cmce)."}]}}